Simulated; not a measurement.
{"formula": "Sr7H12Cl2", "space_group": "P-6", "property": "elastic stiffness", "method": {"name": "r²SCAN, from the stresses under strains of about 1% with the atoms relaxed, at 0 K", "program": "dft", "known_error": "In our tests of r²SCAN on semiconductors and insulators without moments, the bulk modulus was typically 6% from the measured one (167 crystals), and the shear modulus 4%, mostly too high (57)."}, "notes": ["The constants are the independent ones, in Voigt's notation, with x along a and y in the plane of a and b.", "The first three moduli are a polycrystal's, as Hill's means of Reuss's and Voigt's bounds, and they give the sound speeds and the Debye temperature. The hydrostatic bulk modulus is a single crystal's, in the limit of zero pressure. The minimum conductivity is Cahill's estimate of what vibrations alone would carry in the same solid fully disordered, at high temperature, and isn't the crystal's.", "An elastically stable crystal can still have unstable vibrations.", "The remaining notes are on the crystal's structure and ground state.", "The gap in r²SCAN is typically 20 to 30% too narrow, by our tests."], "structure": {"cell": {"a": 9.962, "c": 3.933}, "sites": [["Sr", "1a", 0, 0, 0], ["Sr", "3j", 0.4123, 0.1077, 0], ["Sr", "3k", 0.1172, 0.7174, 0.5], ["H", "3j", 0.1188, 0.2766, 0], ["H", "3j", 0.4248, 0.3652, 0], ["H", "3k", 0.0489, 0.4396, 0.5], ["H", "3k", 0.2161, 0.113, 0.5], ["Cl", "1c", "1/3", "2/3", 0], ["Cl", "1f", "2/3", "1/3", 0.5]], "relaxed_in": "r²SCAN", "starting_structure": "a calculated one from the Materials Project"}, "values": {"bulk_modulus_GPa": 40.6, "shear_modulus_GPa": 29.0, "young_modulus_GPa": 70.3, "poisson_ratio": 0.21, "elastically_stable": true, "elastic_constants_GPa": {"C11": 77.5, "C12": 21.9, "C13": 20.8, "C33": 83.9, "C44": 29.5}, "density_g_per_cm3": 3.42, "hydrostatic_bulk_modulus_GPa": 40.6, "bulk_modulus_bounds_GPa": [40.6, 40.6], "shear_modulus_bounds_GPa": [29.0, 29.1], "universal_anisotropy_index": 0.01, "bulk_over_shear_modulus": 1.4, "young_moduli_along_x_y_z_GPa": [68.5, 68.5, 75.2], "linear_compressibilities_along_x_y_z_per_TPa": [8.44, 8.44, 7.73], "longitudinal_sound_speed_km_per_s": 4.82, "transverse_sound_speed_km_per_s": 2.91, "mean_sound_speed_km_per_s": 3.22, "debye_temperature_K": 380, "minimum_lattice_thermal_conductivity_W_per_m_K": 0.93}, "ground_state": {"method": "r²SCAN", "program": "dft", "energy_above_hull_meV_per_atom": 0, "magnetic_order": "none"}, "run_times": {"this_property": ["r²SCAN relaxation in a fixed cell for the elastic constants, 4 runs (21 atoms, 72 k-points, 3 steps): 11 to 23 s each on 16 vCPUs (AMD EPYC), summing to 66 s."]}}